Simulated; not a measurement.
{"formula": "Cs(NH3)NH2", "space_group": "Pnma", "property": "spin–orbit splittings at the band edges", "method": {"name": "r²SCAN with spin–orbit coupling", "program": "dft", "known_error": "In our tests on 11 semiconductors with no atom heavier than tellurium, r²SCAN's split-off energies were typically 5% under the measured ones (in Carrier and Wei, arXiv:cond-mat/0403409), while its gaps are usually too narrow, and its spin splittings have had only one test against measurement (Sakano et al., arXiv:1205.3005)."}, "notes": ["The bands, and so the gap, were made self-consistent with spin–orbit coupling, with no atom moved.", "The crystal has an inversion, which with time reversal keeps every level twofold, so no band's spins are split.", "The remaining notes are on the crystal's structure and ground state.", "The gap in r²SCAN is typically 20 to 30% too narrow, by our tests."], "caution": "The crystal's structure or ground state is in some doubt; see the notes after the results.", "values": {"r²SCAN_gap_without_the_coupling_eV": 2.81, "r²SCAN_gap_with_the_coupling_eV": 2.81, "valence_top_at": "Γ", "conduction_bottom_at": "Γ", "valence_spin_splitting_meV": 0, "valence_spin_splitting_coefficient_α_eV_Å": 0, "conduction_spin_splitting_meV": 0, "conduction_spin_splitting_coefficient_α_eV_Å": 0}, "structure": {"cell": {"a": 7.015, "b": 5.636, "c": 9.813}, "sites": [["Cs", "4c", 0.2047, 0.25, 0.0541], ["N", "4c", 0.1217, 0.25, 0.3695], ["N", "4c", 0.387, 0.25, 0.7231], ["H", "4c", 0.1164, 0.25, 0.4738], ["H", "4c", 0.2426, 0.25, 0.7121], ["H", "4c", 0.2658, 0.25, 0.3522], ["H", "8d", 0.0882, 0.6009, 0.282]], "relaxed_in": "r²SCAN", "starting_structure": "a calculated one from the Materials Project"}, "ground_state": {"method": "r²SCAN", "program": "dft", "energy_above_hull_meV_per_atom": 15, "magnetic_order": "none"}, "notes_on_the_results": {"notes": ["Without the coupling, neither edge is a threefold level that lies clear of the other bands, so no split-off energy is given.", "The remaining notes are on the crystal's structure and ground state.", "The crystal lies 15 meV per atom above another structure of this formula, one from the Materials Project in space group Pnma too but with its atoms arranged differently."]}, "run_times": {"this_property": ["r²SCAN+SOC single point with band energies (32 atoms, 24 k-points, with a search for the band edges over many further k-points): 17 s on 16 vCPUs (AMD EPYC)."]}}